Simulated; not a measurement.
{"property": "how strain changes a point defect's energies", "host": "bcc Mo", "formula": "Mo", "defect": "vanadium on a site of Mo", "symbol": "V_Mo", "method": "Plane-wave PAW DFT, in a supercell of 128 sites with 6×6×6 k-points, Methfessel–Paxton smearing of 0.2 eV and the defect's own symmetry, at 0 K and without vibrations, dispersion or spin–orbit coupling. It started on that site and was rattled and relaxed, and no other site was searched. PBEsol relaxed the atoms to 0.005 eV/Å without strain, and to 0.01 at each strain of the series. r²SCAN and RPBE each moved the atoms again, without strain. Each method has its own lattice and elastic constants, and its cutoff's middle is 390 eV in PBEsol, 450 eV in r²SCAN and 390 eV in RPBE. Each relaxed cell was searched for lower electronic states of that symmetry. A strained one starts from the unstrained structure and magnetic order, so another form may come lower under strain. Dipoles come from the stress less the perfect supercell's, averaged over the defect's own symmetry.", "known_error": "On about 4×4×4 k-points the main method (PBEsol, or RPBE in Fe, Co and Ni) missed 63 measured volumes of solutes and vacancies in elemental metals by just over 25% of their mean size on average, with every clear sign right, which narrowly fails a mark that was set beforehand. It was worst in iron and for both vacancies that were checked, whose contractions came out about twice the measured ones. No compound was checked. The series' departures from straight lines depend on the k-mesh, and are unsure.", "definitions": "Strain and stress are positive in tension. The conventional cell's a lies along x and its b in the plane of x and y, and tensors are listed as xx, yy, zz, yz, xz and xy. The elastic dipole is minus the formation energy's slope in the strain, with the atoms' chemical potentials fixed. The relaxation volume is that energy's slope in the pressure, where 1 Å³ is 6.24 meV/GPa. It's the crystal's change of volume at a fixed number of sites. An atom's listed neighbours are only its nearest, and may leave out bonds that are over about a tenth longer. Under biaxial strain the crystal is a film on the named plane with a free face, and under uniaxial stress a bar along the named direction with free sides, both by linear elasticity.", "notes": [], "host_crystal": {"space_group": "Im-3m", "a_b_c_Å": {"PBEsol": [3.13, 3.13, 3.13], "r²SCAN": [3.151, 3.151, 3.151], "RPBE": [3.175, 3.175, 3.175]}, "volume_per_atom_Å3": {"PBEsol": 15.33, "r²SCAN": 15.64, "RPBE": 16.0}, "bulk_modulus_GPa": {"PBEsol": 280, "r²SCAN": 272, "RPBE": 249}, "elastic_constants_in_PBEsol_GPa": {"C11": 498, "C12": 171, "C44": 106}}, "structure_in_PBEsol": {"point_group_within_0.04_Å": "m-3m", "in_words": "One V has 8 Mo at 2.69 Å, and lies on a site of Mo, which in the perfect crystal has 8 neighbours at a mean 2.71 Å.", "nearest_atoms_Å": ["V 0.00 0.00 0.00", "Mo 1.55 1.55 -1.55", "Mo -1.55 -1.55 1.55", "Mo -1.55 -1.55 -1.55", "Mo -1.55 1.55 -1.55", "Mo 1.55 1.55 1.55", "Mo 1.55 -1.55 -1.55", "Mo 1.55 -1.55 1.55", "Mo -1.55 1.55 1.55"]}, "Bader_charges_and_volumes_in_PBEsol": "V +0.64 e and 11.0 Å³", "elastic_dipole_eV": {"PBEsol": [-4.2, -4.2, -4.2, 0.0, 0.0, 0.0], "r²SCAN": [-4.1, -4.1, -4.1, 0.0, 0.0, 0.0], "RPBE": [-3.6, -3.6, -3.6, 0.0, 0.0, 0.0]}, "relaxation_volume_Å3": {"PBEsol": -2.4, "r²SCAN": -2.4, "RPBE": -2.3}, "slopes_of_the_formation_energy": {"meV_per_%_of_biaxial_strain": {"(1 1 0)": {"PBEsol": 46, "r²SCAN": 46, "RPBE": 40}}, "meV_per_%_of_strain_under_uniaxial_stress": {"[1 0 0]": {"PBEsol": 20, "r²SCAN": 21, "RPBE": 18}}}, "agreement_of_the_methods": "Each of the defect's volumes and slopes has 3 methods. Of the 3 that aren't close to zero, they agree on every sign, and their range is a median 14% of the largest size.", "series_in_PBEsol": {"hydrostatic_pressure": {"volume_change_%": [-1.5, 0.0, 1.5], "pressure_GPa": [4.34, 0.0, -4.06], "defect": {"change_in_formation_energy_meV": [-65, 0, 60], "mean_distance_from_V_to_its_8_nearest_Mo_Å": [2.68, 2.693, 2.707]}}, "biaxial_strain_on_(1 1 0)": {"strain_%": [-2.0, -1.0, 0.0, 1.0, 2.0], "stress_GPa": [-10.17, -4.84, 0.0, 4.36, 8.28], "volume_change_per_unit_strain": 1.09, "defect": {"change_in_formation_energy_meV": [-107, -49, 0, 43, 78], "mean_distance_from_V_to_its_8_nearest_Mo_Å": [2.672, 2.682, 2.693, 2.704, 2.714]}}, "uniaxial_stress_along_[1 0 0]": {"strain_%": [-1.0, 0.0, 1.0], "stress_GPa": [-4.2, 0.0, 4.0], "volume_change_per_unit_strain": 0.49, "defect": {"change_in_formation_energy_meV": [-21, 0, 20], "mean_distance_from_V_to_its_8_nearest_Mo_Å": [2.688, 2.693, 2.698]}}}, "run_times": ["PBEsol relaxation, in the DFT code (128 atoms): 110 s on 32 vCPUs (AMD EPYC).", "PBEsol relaxation and search for lower states of the perfect supercell, in the DFT code (128 atoms): 113 s on 32 vCPUs (AMD EPYC).", "PBEsol relaxation and search for lower states, in the DFT code (128 atoms): 300 s on 32 vCPUs (AMD EPYC).", "PBEsol relaxations and searches for lower states under strain of the perfect supercell, in the DFT code, 3 runs (128 atoms): 189 to 1,262 s each on 32 vCPUs (AMD EPYC).", "PBEsol relaxations and searches for lower states under strain, in the DFT code, 3 runs (128 atoms): 490 to 3,626 s each on 32 vCPUs (AMD EPYC).", "r²SCAN relaxation and search for lower states of the perfect supercell, in the DFT code (128 atoms): 97 s on 32 vCPUs (AMD EPYC).", "r²SCAN relaxation and search for lower states, in the DFT code (128 atoms): 450 s on 32 vCPUs (AMD EPYC).", "RPBE relaxation and search for lower states of the perfect supercell, in the DFT code (128 atoms): 63 s on 32 vCPUs (AMD EPYC).", "RPBE relaxation and search for lower states, in the DFT code (128 atoms): 165 s on 32 vCPUs (AMD EPYC)."]}